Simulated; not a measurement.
{"formula": "Y3RuAg", "space_group": "C2/m", "property": "plasma frequency and Fermi velocity", "method": {"name": "r²SCAN", "program": "The DFT code and BoltzTraP2 26.3.1", "known_error": "In our tests on 28 metals, its plasma frequencies missed the measured ones by 13% in the median and were mostly too high, most of all in the magnets Fe and FeSn, at 1.7 and 2.6 times the measured."}, "notes": ["BoltzTraP2 interpolated the bands from 5408 irreducible k-points. The sums over the Fermi surface are at 300 K, without spin–orbit coupling. The plasma frequency is Drude's, unscreened. All electrons are taken to have one mean free path λ, which isn't calculated. Correlations that make electrons heavier are left out."], "values": {"plasma_frequency_eV": 2.43, "rms_fermi_velocity_1e5_m_per_s": 3.04, "resistivity_times_mean_free_path_1e-16_ohm_m2": 27.5, "lowest_plasma_frequency_eV": 2.25, "highest_plasma_frequency_eV": 2.67, "resistivity_times_mean_free_path_along_best_axis_1e-16_ohm_m2": 23.0, "resistivity_times_mean_free_path_along_worst_axis_1e-16_ohm_m2": 30.8}, "structure": {"cell": {"a": 6.436, "b": 15.353, "c": 5.657, "beta": 118.48}, "sites": [["Y", "4g", 0, 0.1918, 0], ["Y", "8j", 0.1927, 0.39, 0.3652], ["Ru", "4h", 0, 0.2496, 0.5], ["Ag", "4i", 0.2306, 0, 0.0651]], "relaxed_in": "r²SCAN", "starting_structure": "a calculated one from the Alexandria database"}, "ground_state": {"method": "r²SCAN", "program": "dft", "energy_above_hull_meV_per_atom": 28, "magnetic_order": "none"}, "notes_on_the_results": {"notes": ["The plasma frequency is 2.67 eV at 13° from a, 2.36 along b and 2.25 at 13° from the normal to the ab plane, with a root mean square of 2.43. On their own k-mesh, these sums have 0.60 states per eV and atom at the Fermi level.", "The resistivity times λ is 23.0 × 10⁻¹⁶ Ω m² at 10° from a, 29.9 along b and 30.8 at 10° from the normal to the ab plane, with a harmonic mean of 27.5."]}, "run_times": {"this_property": ["r²SCAN single point with band energies, 13 runs (10 atoms, 192 k-points): from 12 s (bands at 99 k-points) to 47 s (bands at 1,352 k-points) on 16 vCPUs (AMD EPYC), summing to 6.1 min.", "BoltzTraP2, band interpolation and Boltzmann transport, 4 runs (10 atoms): from 3 s (6 bands, 99 irreducible k-points) to 17 s (7 bands, 1,957 irreducible k-points) on 4 vCPUs, summing to 28 s.", "BoltzTraP2, band interpolation and Boltzmann transport (10 atoms, 7 bands, 5,408 irreducible k-points): 85 s on 32 vCPUs (AMD EPYC).", "Together these used 2.4 vCPU-hours."]}}